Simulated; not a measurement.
{"formula": "AuInAs2", "space_group": "C2/m", "property": "band gap", "method": {"name": "HSE06, without phonons or spin–orbit coupling, but for the values that name the coupling", "program": "dft", "known_error": "In our tests HSE06 closed several narrow gaps, of up to 0.3 eV, and an optical one of 0.75 eV. A zero can also be false where the real crystal has a lower symmetry."}, "values": {"band_gap_eV": 0.0, "band_gap_with_spin_orbit_eV": 0.0}, "structure": {"cell": {"a": 11.551, "b": 3.681, "c": 4.403, "beta": 107.13}, "sites": [["Au", "2a", 0, 0, 0], ["In", "2d", 0, 0.5, 0.5], ["As", "4i", 0.2298, 0, 0.1655]], "relaxed_in": "r²SCAN", "starting_structure": "a calculated one from the Alexandria database"}, "ground_state": {"method": "r²SCAN", "program": "dft", "energy_above_hull_meV_per_atom": 54, "band_gap_eV": 0.0, "band_gap_with_spin_orbit_eV": 0.0, "magnetic_order": "none"}, "notes_on_the_results": {"notes": ["When HSE06 is made self-consistent with spin–orbit coupling, there is still no gap."]}, "run_times": {"this_property": ["HSE06 single point with band energies (4 atoms, 243 k-points, bands at 8 k-points): 21 s on 16 vCPUs (AMD EPYC).", "r²SCAN+SOC single point with band energies (4 atoms, 320 k-points, with a search for the band edges over many further k-points): 8 s on 16 vCPUs (AMD EPYC).", "HSE06+SOC single point with band energies (4 atoms, 243 k-points, bands at 3 k-points): 74 s on 16 vCPUs (AMD EPYC).", "Together these used 27 vCPU-minutes."]}}